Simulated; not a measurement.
{"formula": "NH4ZnBr3", "space_group": "P1", "property": "relaxed structure and formation energy", "method": {"name": "r²SCAN+rVV10", "program": "dft", "known_error": "On molecular and organic crystals with hydrogen in our tests, none with a Hubbard U, it put 14 formation energies 0.1 eV per atom below their measured enthalpies, and made volumes 5% too small, on average. Its competing phases and elements may have used any of our builds. Put on one zero, their energies agreed within 0.13 meV per atom in nine of ten, but about one magnetic run in fifty ended in another state."}, "notes": ["DFT took every step of the relaxation. No distortion of lower symmetry was looked for, except any that an order of spins or orbitals brings, so the crystal may be unstable against one.", "The hull is built from a list of measured and predicted phases of these elements, in the same method. Most of those were relaxed by a learned potential and then loosely by DFT, which in a few left the potential's cell as it was.", "The formation energy leaves out zero-point energy, which matters with so much hydrogen, and in our tests those of compounds rich in N–H bonds lay 0.06 to 0.19 eV per atom below their measured enthalpies.", "A label such as N1 counts that element's sites, in the structure's order.", "Our list of phases has no other structure of this formula, so none was compared.", "The gap in r²SCAN+rVV10 is typically 20 to 30% too narrow, by our tests."], "caution": "Some of these results are doubtful; see the notes after them.", "values": {"formation_energy_eV_per_atom": -0.725, "energy_above_hull_meV_per_atom": 12, "cohesive_energy_eV_per_atom": 2.98, "band_gap_eV": 3.94, "gap_is_direct": true, "least_direct_gap_eV": 3.94, "density_g_per_cm3": 3.08, "volume_Å3_per_atom": 19.37, "magnetic_order": "none", "dimensions_of_bonding": 1, "is_polar": true, "nearest_neighbours_Å": {"N–H": 1.02, "H–Br": 2.26, "Zn–Br": 2.34}, "neighbours": {"N1, N2, N3 and N4": "4 H at 1.02 to 1.04 Å", "H1, H2, H4, H5, H7, H8, H9, H12, H13, H14, H15 and H16": "1 N at 1.03 to 1.04 Å, facing 1 Br at 2.26 to 2.46 Å (N–H···Br 153 to 176°)", "H3": "1 N at 1.02 Å, facing 1 Br at 2.80 Å (N–H···Br 124°)", "H6, H10 and H11": "1 N at 1.03 Å, facing 1 Br at 2.52 to 2.66 Å (N–H···Br 136 to 167°)", "Zn1, Zn2, Zn3 and Zn4": "4 Br at 2.34 to 2.49 Å [ZnBr₄ tetrahedron, angles 94 to 123°]", "Br1, Br9 and Br12": "1 H at 2.26 to 2.37 Å (bonded to another atom) and 1 Zn at 2.35 to 2.39 Å", "Br2, Br4, Br8 and Br10": "2 Zn at 2.41 to 2.49 Å (105 to 113° apart)", "Br3, Br6 and Br11": "1 Zn at 2.34 to 2.37 Å", "Br5": "3 H (1 at 2.36, 1 at 2.40 and 1 at 2.46 Å) (bonded to other atoms) and 1 Zn at 2.40 Å", "Br7": "2 H at 2.34 and 2.40 Å (bonded to other atoms) and 1 Zn at 2.43 Å"}, "shortest_distances_of_other_pairs_Å": {"Zn–Zn": 3.87}, "lowest_mixture_of_other_formulas": [{"formula": "NH4Br", "space_group": "P-43m", "share_of_atoms": 0.667, "formation_energy_eV_per_atom": -0.6, "structure_is_from": "the Materials Project"}, {"formula": "ZnBr2", "space_group": "I4_1/acd", "share_of_atoms": 0.333, "formation_energy_eV_per_atom": -1.011, "structure_is_from": "the Materials Project"}], "energy_above_that_mixture_meV_per_atom": 12}, "structure": {"cell": {"a": 6.164, "b": 8.264, "c": 13.984, "alpha": 85.13, "beta": 100.62, "gamma": 89.38}, "sites": [["N", "1a", 0, 0, 0], ["N", "1a", 0.2965, 0.5194, 0.5257], ["N", "1a", 0.664, 0.4494, 0.1425], ["N", "1a", 0.8208, 1.0829, 0.5885], ["H", "1a", -0.185, 0.1518, 0.523], ["H", "1a", 0.0712, 1.0531, 0.0624], ["H", "1a", 0.0733, 0.0422, 0.9433], ["H", "1a", 0.2965, 0.506, 0.453], ["H", "1a", 0.303, 0.4081, 0.5657], ["H", "1a", 0.5384, 0.5279, 0.1487], ["H", "1a", 0.6008, 0.3622, 0.0974], ["H", "1a", 0.7279, 0.3962, 0.2114], ["H", "1a", 0.6843, 1.1079, 0.6181], ["H", "1a", 0.7865, 0.5082, 0.1135], ["H", "1a", 0.4317, 0.5845, 0.5523], ["H", "1a", 0.8233, 0.9611, 0.5779], ["H", "1a", 0.9616, 1.1076, 0.6363], ["H", "1a", 0.8348, 0.0317, 0.9827], ["H", "1a", 1.0209, 0.8752, 1.0099], ["H", "1a", 1.153, 0.5814, 0.5299], ["Zn", "1a", 0.03, 0.6074, 0.8492], ["Zn", "1a", 0.0535, 1.1009, 0.3169], ["Zn", "1a", 0.5048, 0.3221, 0.8124], ["Zn", "1a", 0.5698, 0.7934, 0.3695], ["Br", "1a", 0.2151, 0.2024, 0.1854], ["Br", "1a", 0.3349, 0.9716, 0.4463], ["Br", "1a", 0.3322, 0.6051, 0.2906], ["Br", "1a", 0.3771, 0.602, 0.7858], ["Br", "1a", 0.3546, 0.1724, 0.6763], ["Br", "1a", 0.4885, 0.1837, 0.9665], ["Br", "1a", 0.8, 0.693, 0.5235], ["Br", "1a", 0.7759, 0.9086, 0.2501], ["Br", "1a", 0.87, 0.3089, 0.3837], ["Br", "1a", 0.8929, 0.3452, 0.7943], ["Br", "1a", 0.8577, 0.8583, 0.7871], ["Br", "1a", 1.0933, 0.5912, 0.0239]], "relaxed_in": "r²SCAN+rVV10", "before_relaxation": {"source": "a calculated one from the Alexandria database", "space_group": "P1", "cell": {"a": 6.485, "b": 9.373, "c": 14.217, "alpha": 84.1, "beta": 89.71, "gamma": 89.17}, "sites": [["N", "1a", 0, 0, 0], ["N", "1a", 0.0964, 0.3622, 0.5213], ["N", "1a", 0.4568, 0.3476, 0.1382], ["N", "1a", 0.7157, 0.887, 0.6434], ["H", "1a", 0.0184, 0.2762, 0.497], ["H", "1a", 0.0302, 0.9847, 0.0723], ["H", "1a", 0.1268, 0.0525, 0.9688], ["H", "1a", 0.1838, 0.4108, 0.4653], ["H", "1a", 0.1905, 0.3235, 0.5773], ["H", "1a", 0.3355, 0.3786, 0.0929], ["H", "1a", 0.434, 0.2408, 0.162], ["H", "1a", 0.448, 0.4077, 0.196], ["H", "1a", 0.5896, 0.9479, 0.6623], ["H", "1a", 0.5979, 0.3608, 0.1037], ["H", "1a", 0.6701, 0.7921, 0.6174], ["H", "1a", 0.7938, 0.9483, 0.5898], ["H", "1a", 0.8067, 0.8592, 0.7025], ["H", "1a", 0.8659, 0.0609, 0.9879], ["H", "1a", 0.9811, 0.9033, 0.9711], ["H", "1a", 0.9867, 0.435, 0.5416], ["Zn", "1a", 0.0023, 0.4969, 0.8887], ["Zn", "1a", 0.0175, 0.9454, 0.3526], ["Zn", "1a", 0.5078, 0.2707, 0.8183], ["Zn", "1a", 0.5204, 0.6748, 0.4065], ["Br", "1a", 0.2101, 0.0296, 0.2134], ["Br", "1a", 0.265, 0.8398, 0.4736], ["Br", "1a", 0.3179, 0.5135, 0.3239], ["Br", "1a", 0.3725, 0.5104, 0.8424], ["Br", "1a", 0.3753, 0.1533, 0.6886], ["Br", "1a", 0.4951, 0.1107, 0.9631], ["Br", "1a", 0.6673, 0.5698, 0.5543], ["Br", "1a", 0.7744, 0.7751, 0.2912], ["Br", "1a", 0.815, 0.1055, 0.4402], ["Br", "1a", 0.8764, 0.3252, 0.7811], ["Br", "1a", 0.8829, 0.7427, 0.86], ["Br", "1a", 0.9615, 0.3976, 0.0507]]}}, "notes_on_the_results": {"notes": ["The crystal's relaxation moved far from the starting structure.", "Through its 4 Br, each Zn shares corners with 2 Zn (Zn–Br–Zn 105 to 113°). That count leaves out N.", "The strongest bonds, judged by their lengths, form chains and separate NH₄ groups, and the shortest contact between those is H–Br at 2.26 Å. Between atoms other than H it is N–Br at 3.18 Å.", "Started from a learned potential's guess instead, DFT ends with 21 of the 36 atoms over 0.15 Å from the places that are given, by up to 1.69 Å for H, in a cell that is strained by up to 2%. That is 49 meV higher for all 36 atoms together, though on another k-mesh.", "The formation energy is relative to N₂ molecules, H₂ molecules, hcp Zn and solid Br₂.", "No moments survive from a start with parallel spins.", "The band gap is direct, at Γ."]}, "run_times": {"relaxation_and_ground_state": ["The learned potential PET-MAD, first guess at the structure, which DFT may not use (36 atoms): 22 s on 4 vCPUs (AMD EPYC).", "r²SCAN+rVV10 single point, 2 runs (36 atoms, 12 k-points, spin-polarised): 22 s each on 16 vCPUs (Intel Xeon).", "r²SCAN+rVV10 relaxation, 7 runs (36 atoms): from 17 s (12 k-points, 2 steps) to 51 s (60 k-points, 2 steps) on 16 vCPUs (Intel Xeon), summing to 4.1 min.", "r²SCAN+rVV10 single point with band energies, 2 runs (36 atoms, 16 k-points): 16 s (bands at 7 k-points) and 52 s (bands at 80 k-points) on 16 vCPUs (Intel Xeon).", "Together these used 96 vCPU-minutes."]}}